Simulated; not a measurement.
{"title": "A matched pair for the selective deposition of Mo: MoCl₅, with Hthd as the inhibitor, on TiN(100) and on Al₂O₃", "precursor": "MoCl₅ [molybdenum pentachloride]", "inhibitor": "Hthd [2,2,6,6-tetramethyl-3,5-heptanedione (enol)]", "co-reactant": "H₂ [hydrogen]", "series": ["Selective deposition: MoCl₅ [molybdenum pentachloride], after each inhibitor, on two surfaces. The first is bare TiN(100), and the second is amorphous Al₂O₃ with 7.2 OH per nm²"], "method": "Plane-wave PAW DFT, on periodic slabs. Learned potentials quenched any glass and proposed the poses and paths, and r²SCAN+rVV10 refined the lowest, so it gives the structures, bond lengths and charges. The other functionals' energies are single points on those structures, with hybrids only where the slab has a gap. A lower pose or path may exist, and only a few sorts of first reaction were searched. On a layer those were up to three sorts at what is left of the surface, and one attack on the inhibitor.", "known_errors": "Such calculations failed our test of whether they predict a measured selectivity. A kinetic rule, which we fixed beforehand, turned their energies into a call of growth on one surface, on the other, or with no selectivity. It was right for 22 of 50 published cases (44%), where always saying “no selectivity” is right for 25. Of the 25 selective cases it got 6 and had 3 backwards, and it called 9 of the other 25 selective. Where all the functionals agreed it was right for 19 of 38. On 24 further cases it got 11, as does that same guess. This tests the slabs, the energies and that rule together, and says nothing of any one energy's accuracy. The simpler comparisons of rates that are given here weren't tested themselves, and neither they nor the methods' agreement should be read as a forecast of whether or where a film grows. Each surface is one small, ideal patch, which is taken to stay as it is. A rate is that of the most reactive site that was found, however scarce, so a face with few such sites can seem as reactive as one with many. Steps, grain boundaries, dirt, later reactions, the precursor's decomposition in the gas and the growth of nuclei are left out, so a ratio of first steps' rates isn't a film's selectivity. This method's transition states missed our check against measurements: r²SCAN+rVV10 put 18 of 19, mostly of small molecules on silicon and metals, lower against the gas than experiments do, and was off by 0.38 eV on average (76% of their mean size, or 3.7 decades in a rate at 250 °C), and rev-vdW-DF2 by 0.30 eV (59%). A second check judged r²SCAN+rVV10's mean errors by pass marks that we fixed beforehand. Its measurements are mostly of small molecules, and its desorptions mostly of weakly bound ones, near 200 K. The 55 free-energy barriers to desorption from metals were 22% off, mostly too high, which passes, but is no better than guessing one value for all (rev-vdW-DF2 was 30% off, mostly too low, and misses). Without Au and Ag r²SCAN+rVV10's error is 32%, which would miss. The 31 on bare oxides and graphite were 18% off, which passes (rev-vdW-DF2 was 29% off, and misses). The 20 prefactors of desorption were 1.5 decades off, mostly too high, which only just passes, but is no better than guessing one value for all. The 16 free-energy barriers to a first reaction on metals were 26% off, mostly too low, which misses (rev-vdW-DF2 was 26% off, mostly too low, and misses). The 14 free-energy barriers to a layer's decomposition on metals were 51% off, mostly too high, which misses, and is no better than guessing one value for all (rev-vdW-DF2 was 50% off, and misses). The worst was four times too high, in a perfect layer that left its fragments no free site, and 3 more layers gave no value. The 10 chances that a precursor reacts at a collision were 4.2 decades off, too high in 8, which misses, and is no better than guessing one value for all (rev-vdW-DF2 was 4.0 decades off, too high in 8, and misses). About half of those references are our estimates from the dose that saturates a face, whereas the calculation is for its best site. The 12 chances that H₂ or CH₄ reacts at a collision with a metal were 1.6 decades off, too high in 12, which passes (rev-vdW-DF2 was 1.0 decades off, too high in 10, and passes). The 43 full layers' densities were 27% off, which misses. On metals the outcome was right for 42 of 43 molecules that react on heating, and 18 of 27 that leave whole, which misses. Another 5 of its slowest cases hadn't ended. No rate was checked for a precursor of Mo, Ru or Hf, on a native oxide, or for any precursor on a layer. The Al₂O₃ slab isn't in its lowest form. The values here count from the slab as it was prepared, unless they say otherwise.", "definitions": "Energies are electronic ones, in eV, with no zero-point term. A binding energy, a top and a reaction energy count from the surface and the molecule apart, and are negative where they lie lower. A reaction's top is its highest saddle, or what stands in for one, and its products may lie higher still. Its barrier is that top above the whole molecule's bound state, as it's given. No barrier was searched between that state and the gas or a path's start, so the desorption barrier is taken as the binding's size. A reaction's values are those of the site where its path was followed, and its product may lie lower at another. A table of the fastest reaction's rates takes each method's own fastest at each temperature. But on a layer each reaction's way in from the gas was followed too, and gives the top where it's the harder step. A layer's loss counts from the intact layer, with any co-reactant apart. It's that of one of the better-held molecules, so a weaker one may go sooner, and the last ones later. A method that has no value for it is given r²SCAN+rVV10's in the fates. Those and the uptakes are a freshly dosed layer's, before any co-reactant. A star marks what is bound to the surface, and ·H a molecule or ligand that has taken up a hydrogen.", "rates": {"about": "Rates are by transition-state theory, from each named method's energies on r²SCAN+rVV10's structures, with a value for each temperature. The spread is the range of the methods' logarithms. rev-vdW-DF2 and optB88-vdW are close kin, so their agreement shows little. Gases are ideal, with their translation, rigid rotation, symmetry number and spin. Calculated vibrations are r²SCAN+rVV10's harmonic ones, of the whole molecule and of the surface's light atoms that it engages. A small imaginary one counts as real, and any under 50 cm⁻¹ is raised to that. Vibrations from the clean face are r²SCAN+rVV10's harmonic ones for the same sort of state without the inhibitor, so they leave out any entropy that crowding takes. Estimated vibrations come from a rule of ours, which turns a gas's rigid motions into soft vibrations and is fitted to calculated ones, so their prefactors are only typical ones. On 919 calculated states, most of them outside that fit, it misses the free energy's thermal part by 12% on average (about 13-fold in a rate at 280 °C), and by far more with bulky ligands, so it's shifted to match a like calculated state where there is one. Every site is taken to cover 0.2 nm², to match the calculated one, to ignore its neighbours and to trap each molecule that strikes it while it's empty. Desorption follows from that by detailed balance. “At once” marks a constant over kT/h, about 10¹³ s⁻¹, where this theory fails and no spread is given. A reaction's rate is how fast an unreacted site is converted for good, if that were its only reaction. A product can fall back until its by-product leaves, or until a further step uses it up, which is assumed to take a second. Only the time that a site spends unreacted is counted, so a rate can exceed that step's. A layer's group that leaves as a molecule counts as lost only once it's in the gas. An H atom that splits off an arriving molecule on a metal is assumed not to return. The rate includes the wait for a molecule, so it can't exceed the collisions, and methods that all reach that limit may still differ on the barrier. Tunnelling, other conformers and a weakly bound molecule's free gliding are left out, so the spread isn't the whole error. These are single steps on an ideal face, and not rates of growth.", "celsius": [250, 400, 550], "pressures_Pa": {"inhibitor": 100, "co-reactant": 100}}, "surfaces": {"TiN(100)": {"is": "bare TiN(100)", "work_function_eV": {"r²SCAN+rVV10": 2.79}}, "Al₂O₃": {"is": "amorphous Al₂O₃ with 7.2 OH per nm²", "note": "This is one patch of 1.1 nm² of one glass, whose sites differ from each other and from other patches'.", "its_form_here": "These are the values of another form of the surface, 0.15 eV below the prepared one in r²SCAN+rVV10, to which it relaxed once a molecule was taken off.", "slab's_band_edges_from_the_vacuum_eV": {"r²SCAN+rVV10": {"highest_filled": -6.02, "lowest_empty": -1.62}, "HSE06-D3(BJ)": {"highest_filled": -6.81, "lowest_empty": -1.44}}}}, "precursor_on_the_clean_surfaces": {"TiN(100)": {"cell": "1.16 nm², 104 atoms before the gas, 3×3 k-points and 510 eV", "whole_molecule": {"held_by": "4 bonds between its Cl and the face's Ti and 1 bond between its Mo and the face's N", "shortest_distances_Å": {"its Cl to the face's Ti": 2.42, "its Mo to the face's N": 2.23}, "its_most_stretched_bond": "Mo–Cl, by 10%", "bader_charge_of_the_bound_molecule_e": -1.43, "binding_energy_eV": {"r²SCAN+rVV10": -6.57, "rev-vdW-DF2": -5.69, "optB88-vdW": -5.89, "spread": "0.88 eV (13%)"}, "vibrations": "calculated", "desorption": {"log10_prefactor_per_second_at_400_C": 18.9, "log10_rate_constant_per_second": {"r²SCAN+rVV10": [-43.1, -29.3, -20.5], "rev-vdW-DF2": [-34.6, -22.7, -15.1], "optB88-vdW": [-36.6, -24.2, -16.4], "spread": [8.5, 6.6, 5.4]}}}, "fastest_reaction_by_r²SCAN+rVV10_at_400_C": {"equation": "MoCl₅ → MoCl₄* + Cl*", "doubts": ["Some of these results are doubtful; see the notes after them."], "sort": "scission of its Mo–Cl bond", "lengths_at_its_top_Å": {"Mo–Cl, parting": 3.46}, "bader_charge_of_the_gas's_atoms_at_its_end_e": -1.78, "top_eV": {"r²SCAN+rVV10": -5.63, "rev-vdW-DF2": -4.83, "optB88-vdW": -5.07, "spread": "0.80 eV (14%)"}, "reaction_energy_eV": {"r²SCAN+rVV10": -6.79, "rev-vdW-DF2": -5.97, "optB88-vdW": -6.19, "spread": "0.82 eV (12%)"}, "vibrations": "calculated", "log10_prefactor_per_second_at_400_C": 12.8, "notes_on_the_results": {"doubts": ["By r²SCAN+rVV10 at 400 °C its product mostly falls back, so its rate rests on the assumed further step, and would be higher if that is quicker."]}}}}, "inhibitor_on_the_clean_surfaces": {"TiN(100)": {"cell": "1.78 nm², 160 atoms before the gas, 3×3 k-points and 540 eV", "whole_molecule": {"held_by": "2 bonds between its O and the face's Ti and 1 bond between its C and the face's Ti", "shortest_distances_Å": {"its O to the face's Ti": 2.01, "its C to the face's Ti": 2.3}, "its_most_stretched_bond": "C–O, by 14%", "bader_charge_of_the_bound_molecule_e": -1.24, "binding_energy_eV": {"r²SCAN+rVV10": -2.37, "rev-vdW-DF2": -1.81, "optB88-vdW": -2.16, "spread": "0.56 eV (24%)"}, "vibrations": "calculated", "desorption": {"log10_prefactor_per_second_at_400_C": 19.3, "log10_rate_constant_per_second": {"r²SCAN+rVV10": [5.3], "rev-vdW-DF2": [2.6, 6.4, 8.7], "optB88-vdW": [-0.8, 3.7, 6.6]}}}, "fastest_reaction_by_r²SCAN+rVV10_at_400_C": {"equation": "Hthd → thd* + H*, by O–H scission, with the H going to the face's N", "doubts": ["Some of these results are doubtful; see the notes after them."], "sort": "scission of its O–H bond at the face's N", "lengths_at_its_top_Å": {"O–H, parting": 1.15, "H–N, forming": 1.41}, "bader_charge_of_the_gas's_atoms_at_its_end_e": -0.51, "barrier_eV": {"rev-vdW-DF2": 0.82, "optB88-vdW": 0.92}, "vibrations": "calculated", "log10_prefactor_per_second_at_400_C": 14.4, "notes_on_the_results": {"doubts": ["By r²SCAN+rVV10 at 400 °C its H could return within a second, so its rate holds only if that H is carried off."]}}, "log10_rate_of_the_fastest_reaction_per_site_per_second": {"r²SCAN+rVV10": [4.6, 5.1], "rev-vdW-DF2": [5.1], "optB88-vdW": [5.1]}, "other_reactions": [{"equation": "Hthd → C₁₁H₁₉O₂* + H*, by C–H scission, with the H going to the face's N", "notes_on_the_results": {"doubts": ["At 400 °C its product mostly falls back."]}}]}, "Al₂O₃": {"cell": "2.22 nm², 222 atoms before the gas, 1×1 k-points and 540 eV", "whole_molecule": {"held_by": "1 bond between its O and the face's Al, 1 hydrogen bond between its H and the face's O and 1 hydrogen bond between its O and the face's H", "shortest_distances_Å": {"its O to the face's Al": 1.89, "its H to the face's O": 1.75, "its O to the face's H": 1.95}, "bader_charge_of_the_bound_molecule_e": -0.02, "binding_energy_eV": {"r²SCAN+rVV10": -1.47, "rev-vdW-DF2": -1.27, "optB88-vdW": -1.63, "HSE06-D3(BJ)": -1.46, "ωB97M-V": -1.59, "spread": "0.36 eV (24%)"}, "vibrations": "calculated", "desorption": {"log10_prefactor_per_second_at_400_C": 18.5, "log10_rate_constant_per_second": {"r²SCAN+rVV10": [5.9, 8.7, 10.5], "rev-vdW-DF2": [7.8, 10.3, 11.7], "optB88-vdW": [4.4, 7.6, 9.6], "HSE06-D3(BJ)": [6.0, 8.8, 10.6], "ωB97M-V": [4.8, 7.9, 9.8], "spread": [3.4, 2.7, 2.1]}}}, "fastest_reaction_by_r²SCAN+rVV10_at_400_C": {"equation": "OH* + Hthd → thd* + H₂O", "sort": "condensation of its O–H with the face's O–H group", "lengths_at_its_top_Å": {"O–H, parting": 1.64, "H–O, forming": 1.0, "Al–O, forming": 2.38}, "barrier_eV": {"r²SCAN+rVV10": 0.5, "rev-vdW-DF2": 0.5, "optB88-vdW": 0.56, "HSE06-D3(BJ)": 0.56, "ωB97M-V": 0.56, "spread": "0.06 eV (12%)"}, "reaction_energy_with_the_by_product_in_the_gas_eV": {"r²SCAN+rVV10": -0.52, "rev-vdW-DF2": -0.39, "optB88-vdW": -0.65, "HSE06-D3(BJ)": -0.61, "ωB97M-V": -0.6, "spread": "0.26 eV (50%)"}, "the_same_with_the_product_settled_to_a_lower_form_which_the_rates_do_not_use_eV": {"r²SCAN+rVV10": -0.87, "rev-vdW-DF2": -0.73, "optB88-vdW": -1.04, "HSE06-D3(BJ)": -0.97, "ωB97M-V": -1.03, "spread": "0.31 eV (36%)"}, "desorption_barrier_of_the_by_product_eV": {"r²SCAN+rVV10": 0.81, "rev-vdW-DF2": 0.66, "optB88-vdW": 0.73, "HSE06-D3(BJ)": 0.63, "ωB97M-V": 0.8, "spread": "0.18 eV (22%)"}, "vibrations": "calculated", "log10_prefactor_per_second_at_400_C": 12.0}, "log10_rate_of_the_fastest_reaction_per_site_per_second": {"rev-vdW-DF2": [4.4, 3.1, 2.3], "optB88-vdW": [4.9, 4.1], "HSE06-D3(BJ)": [5.1, 4.0, 3.1], "ωB97M-V": [4.8, 3.8]}, "other_reactions": [{"equation": "Hthd → thd* + H*, by O–H scission", "notes_on_the_results": {"doubts": ["At 400 °C its product mostly falls back."]}}]}}, "inhibitor_layers": {"TiN(100)": {"form": "a layer of C₁₁H₁₉O₂ from Hthd, held by O–Ti bonds (Hthd → C₁₁H₁₉O₂* + ½ H₂)", "molecules_in_the_cell": 3, "molecules_per_nm2": 1.7, "height_Å": 5.9, "bonds_to_the_face": {"O–Ti": {"for_each_molecule": 2.0, "mean_Å": 1.97}}, "share_of_the_face_hidden_from_above": 0.86, "widest_opening_from_above_Å": 2.7, "widest_opening_with_one_missing_Å": 4.3, "energy_of_adding_the_first_eV": {"r²SCAN+rVV10": -2.57, "rev-vdW-DF2": -2.17, "optB88-vdW": -2.51, "spread": "0.40 eV (16%)"}, "loss_by_H₂": {"equation": "C₁₁H₁₉O₂* + H₂ → Hthd + H*", "doubts": ["Its top is the highest structure on the lowest way through all that DFT's search calculated, and may be no true saddle.", "Some of these results are doubtful; see the notes after them."], "top_eV": {"r²SCAN+rVV10": 1.22, "rev-vdW-DF2": 1.31, "optB88-vdW": 1.33, "spread": "0.11 eV (9%)"}, "note": "In r²SCAN+rVV10 its top is crossed far faster than this, and the rate is set by the escape of what leaves.", "reaction_energy_with_the_by_product_adsorbed_eV": {"r²SCAN+rVV10": 1.21, "rev-vdW-DF2": 1.29, "optB88-vdW": 1.33, "spread": "0.12 eV (10%)"}, "reaction_energy_with_the_by_product_in_the_gas_eV": {"r²SCAN+rVV10": 2.76, "rev-vdW-DF2": 2.46, "optB88-vdW": 2.97, "spread": "0.51 eV (18%)"}, "vibrations": "calculated and estimated", "log10_rate_per_molecule_per_second": {"r²SCAN+rVV10": [-16.9, -11.0, -7.3], "rev-vdW-DF2": [-14.0, -8.8, -5.7], "optB88-vdW": [-18.9, -12.6, -8.6], "spread": [4.9, 3.8, 2.9]}, "notes_on_the_results": {"doubts": ["An approximate top stands in for its transition state, so its rate is rough.", "Its top has no imaginary vibration among the atoms that were moved, so it's very flat, or needs more of the face to move."]}}}, "Al₂O₃": {"form": "a layer of C₁₁H₁₉O₂ from Hthd, held by O–Al bonds, in place of some of the face's OH (Hthd + OH* → C₁₁H₁₉O₂* + H₂O)", "molecules_in_the_cell": 2, "molecules_per_nm2": 1.8, "height_Å": 5.3, "bonds_to_the_face": {"O–Al": {"for_each_molecule": 1.5, "mean_Å": 1.88}}, "hydrogen_bonds": {"the face's O–H to its O": {"for_each_molecule": 1.5, "mean_Å": 1.82}}, "share_of_the_face_hidden_from_above": 0.93, "widest_opening_from_above_Å": 1.2, "widest_opening_with_one_missing_Å": 5.0, "face's_protons_left_in_the_cell": {"O–H": 6}, "energy_of_adding_the_first_eV": {"r²SCAN+rVV10": -0.88, "rev-vdW-DF2": -0.76, "optB88-vdW": -1.08, "HSE06-D3(BJ)": -0.99, "ωB97M-V": -1.05, "spread": "0.32 eV (36%)"}, "loss_by_heat": {"equation": "C₁₁H₁₉O₂* + H* → Hthd", "doubts": ["Some of these results are doubtful; see the notes after them."], "top_eV": {"r²SCAN+rVV10": 1.41, "rev-vdW-DF2": 1.33, "optB88-vdW": 1.36, "HSE06-D3(BJ)": 1.41, "ωB97M-V": 1.45, "spread": "0.12 eV (9%)"}, "note": "In r²SCAN+rVV10 its top is crossed far faster than this, and the rate is set by the escape of what leaves.", "reaction_energy_with_the_by_product_adsorbed_eV": {"r²SCAN+rVV10": 1.37, "optB88-vdW": 1.31, "HSE06-D3(BJ)": 1.38, "ωB97M-V": 1.38}, "vibrations": "calculated", "notes_on_the_results": {"doubts": ["On its path the molecule comes near its periodic image, so the values include that contact."]}}, "loss_by_H₂": {"equation": "C₁₁H₁₉O₂* + H₂ → Hthd + H*", "doubts": ["Some of these results are doubtful; see the notes after them."], "top_eV": {"r²SCAN+rVV10": 1.81, "rev-vdW-DF2": 1.83, "optB88-vdW": 1.86, "HSE06-D3(BJ)": 1.83, "ωB97M-V": 1.94, "spread": "0.13 eV (7%)"}, "reaction_energy_with_the_by_product_in_the_gas_eV": {"r²SCAN+rVV10": 2.49, "rev-vdW-DF2": 2.27, "optB88-vdW": 2.82, "HSE06-D3(BJ)": 2.44, "ωB97M-V": 2.69, "spread": "0.55 eV (22%)"}, "vibrations": "calculated", "log10_rate_per_molecule_per_second": {"r²SCAN+rVV10": [-15.1, -10.7, -8.1], "rev-vdW-DF2": [-15.0, -10.8, -8.2], "optB88-vdW": [-17.9, -12.0, -8.6], "HSE06-D3(BJ)": [-15.0, -10.8, -8.2], "ωB97M-V": [-16.8, -11.7, -8.9], "spread": [2.9, 0.8]}, "notes_on_the_results": {"doubts": ["A stretch of its way has no located saddle, and a higher one may lie there.", "On its path the molecule comes near its periodic image, so the values include that contact."]}}}}, "precursor_on_a_full_layer": {"TiN(100)": {"cell": "1.78 nm², with 256 atoms in the slab and its layer, 2×2 k-points and a cutoff of 540 eV", "whole_molecule": {"held_by": "bonding of its Cl to the face's Ti and bonding of its Mo to the face's N", "shortest_distances_Å": {"its Cl to the face's Ti": 2.37}, "height_of_its_Mo_above_the_undisturbed_layer's_highest_heavy_atom_Å": -3.3, "bader_charge_of_the_bound_molecule_e": -1.6, "binding_energy_eV": {"r²SCAN+rVV10": -5.58, "rev-vdW-DF2": -4.66, "optB88-vdW": -4.96, "spread": "0.92 eV (16%)"}, "vibrations": "estimated", "desorption": {"log10_prefactor_per_second_at_400_C": 19.3, "log10_rate_constant_per_second": {"r²SCAN+rVV10": [-33.7, -21.9, -14.4], "rev-vdW-DF2": [-24.8, -15.0, -8.8], "optB88-vdW": [-27.7, -17.2, -10.6], "spread": [8.9, 6.9, 5.6]}}}, "reactions": "No further reaction was searched, since in the learned potential the precursor reacts freely with the face itself. The products of scission of its Mo–Cl bond didn't keep their bonds as DFT relaxed them."}}, "precursor_on_a_layer_with_one_molecule_missing": {"TiN(100)": {"cell": "1.78 nm², with 224 atoms in the slab and its layer, 2×2 k-points and a cutoff of 540 eV", "not_searched": ["No further reaction was searched, since in the learned potential the precursor reacts freely with the face itself."], "whole_molecule": {"held_by": "bonding of its Cl to the face's Ti and bonding of its Mo to the face's N", "shortest_distances_Å": {"its Cl to the face's Ti": 2.42}, "height_of_its_Mo_above_the_undisturbed_layer's_highest_heavy_atom_Å": -3.2, "bader_charge_of_the_bound_molecule_e": -1.59, "binding_energy_eV": {"r²SCAN+rVV10": -6.71, "rev-vdW-DF2": -5.81, "optB88-vdW": -6.12, "spread": "0.90 eV (13%)"}, "vibrations": "estimated", "desorption": {"log10_prefactor_per_second_at_400_C": 19.3, "log10_rate_constant_per_second": {"r²SCAN+rVV10": [-44.5, -30.3, -21.3], "rev-vdW-DF2": [-35.9, -23.6, -15.8], "optB88-vdW": [-38.8, -25.9, -17.7], "spread": [8.6, 6.7, 5.5]}}}, "fastest_reaction_by_r²SCAN+rVV10_at_400_C": {"equation": "MoCl₅ → MoCl₄* + Cl*", "doubts": ["Some of these results are doubtful; see the notes after them."], "sort": "scission of its Mo–Cl bond", "lengths_at_its_top_Å": {"Mo–Cl, parting": 3.46}, "barrier_eV": {"r²SCAN+rVV10": 0.88, "rev-vdW-DF2": 0.84, "optB88-vdW": 0.79, "spread": "0.09 eV (10%)"}, "vibrations": "from the clean face and estimated", "log10_prefactor_per_second_at_400_C": 13.2, "notes_on_the_results": {"doubts": ["By r²SCAN+rVV10 at 400 °C its product mostly falls back, so its rate rests on the assumed further step, and would be higher if that is quicker."]}}, "log10_rate_of_the_fastest_reaction_per_site_per_second": {"r²SCAN+rVV10": [-0.8, -0.5, -0.3], "rev-vdW-DF2": [-0.4, -0.2, 0.0], "optB88-vdW": [-0.3, -0.1, 0.0], "spread": [0.5, 0.4, 0.3]}}}, "run_times": {"about": "Measured hours of all the calculations that this pair draws on, most of which other records share. A card is a GPU.", "programs": ["dft", "dft", "PET-MAD-S 1.6.0", "dft-python", "simple-dftd3 1.7"], "r²SCAN+rVV10": {"core_hours": 4342.64}, "rev-vdW-DF2": {"core_hours": 224.12}, "optB88-vdW": {"core_hours": 193.24}, "HSE06-D3(BJ)": {"core_hours": 95.61, "card_hours": 0.1}, "ωB97M-V": {"core_hours": 332.14, "card_hours": 0.06}, "searches, and other runs": {"core_hours": 1018.03, "card_hours": 0.3}}}